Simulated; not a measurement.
{"formula": "Ca5P3", "space_group": "P6_3/mcm", "property": "band gap", "method": {"name": "HSE06, without phonons or spin–orbit coupling", "program": "dft", "known_error": "In our tests HSE06 closed several narrow gaps, of up to 0.3 eV, and an optical one of 0.75 eV. A zero can also be false where the real crystal has a lower symmetry."}, "notes": ["The remaining notes are on the crystal's structure and ground state.", "r²SCAN can give a metal moments that are too large, or that the real one lacks, and can choose the wrong order."], "caution": "The crystal's structure or ground state is in some doubt; see the notes after the results.", "structure": {"cell": {"a": 8.275, "c": 6.672}, "sites": [["Ca", "4d", "1/3", "2/3", 0], ["Ca", "6g", 0.2552, 0, 0.25], ["P", "6g", 0.6105, 0, 0.25]], "relaxed_in": "r²SCAN", "starting_structure": "a calculated one, made by putting other elements into a structure from the Materials Project or the Crystallography Open Database and relaxing it with the learned potential PET-OMat"}, "values": {"band_gap_eV": 0.0}, "ground_state": {"method": "r²SCAN", "program": "dft", "energy_above_hull_meV_per_atom": 0, "band_gap_eV": 0.0, "magnetic_order": "ferromagnetic", "kind_of_order_is_decided_in_this_method": false}, "notes_on_the_results": {"notes": ["The valence and conduction bands overlap, by at least 0.12 eV.", "It isn't counted as a half-metal in HSE06: the majority spin has a gap of 0.59 eV, but the Fermi level lies at or beyond its lower edge.", "The remaining notes are on the crystal's structure and ground state.", "Learned potentials relaxed some other structures of this formula and put them higher, and DFT didn't calculate them, so one may still be lower.", "The magnetic order is undecided, since a rougher run with opposed spins, which are slight within the atomic spheres, ended near or below parallel spins and wasn't followed up.", "The ground state's bands, in r²SCAN, touch or overlap only slightly, and that functional can close a real gap."]}, "run_times": {"this_property": ["HSE06 single point with band energies (16 atoms, 4×4×4 k-mesh, bands at 3 k-points, spin-polarised): 5.5 min on 16 vCPUs (AMD EPYC)."]}}